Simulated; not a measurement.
{"formula": "Rh6IrAl", "space_group": "P4/mmm", "property": "band gap", "method": {"name": "HSE06, without phonons or spin–orbit coupling", "program": "dft", "known_error": "In our tests HSE06 closed several narrow gaps, of up to 0.3 eV, and an optical one of 0.75 eV. A zero can also be false where the real crystal has a lower symmetry."}, "structure": {"cell": {"a": 3.797, "c": 7.633}, "sites": [["Rh", "1a", 0, 0, 0], ["Rh", "1b", 0, 0, 0.5], ["Rh", "4i", 0, 0.5, 0.2473], ["Ir", "1c", 0.5, 0.5, 0], ["Al", "1d", 0.5, 0.5, 0.5]], "relaxed_in": "r²SCAN", "starting_structure": "a calculated one from the Alexandria database"}, "values": {"band_gap_eV": 0.0, "band_gap_with_spin_orbit_eV": null}, "ground_state": {"method": "r²SCAN", "program": "dft", "energy_above_hull_meV_per_atom": 30, "band_gap_eV": 0.0, "band_gap_with_spin_orbit_eV": 0.0, "magnetic_order": "none"}, "notes_on_the_results": {"notes": ["HSE06 with spin–orbit coupling wasn't run, since so plain a metal would have no gap with it either."]}, "run_times": {"this_property": ["HSE06 single point with band energies (8 atoms, 128 k-points, bands at 6 k-points): 15 s on 16 vCPUs (AMD EPYC)."]}}